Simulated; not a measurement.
{"formula": "Co2Si", "space_group": "Pnma", "property": "relaxed structure and ground state", "method": {"name": "PBE0", "program": "dft", "in_general": "The crystal is relaxed with density functional theory in a plane-wave PAW code, using PBE0, a hybrid functional with a quarter of exact exchange, with spin. DFT starts from a learned potential's guess (PET-MAD or PET-OMat) where that lies near the starting structure, and from the starting structure too where the guess goes far. A few collinear magnetic orders are tried wherever a moment survives, and the relaxation keeps the starting symmetry unless such an order lowers it. All this is at 0 K, for perfectly ordered crystals, without zero-point energy, spin–orbit coupling, a Hubbard U or long-range dispersion forces. Here r²SCAN relaxes each crystal first and searches its magnetic orders. PBE0 then relaxes it again on a coarser k-mesh, and its energy is corrected to the usual mesh by the change that r²SCAN shows between the two. In HSE06, where we tested it, that leaves an error of about 2 meV per atom in an insulator, and up to 20 in a metal. Where both functionals give a crystal no moments and a gap of over 0.15 eV, and r²SCAN shows that the coarser mesh displaces its structure, that is corrected in the same way.", "caveats": ["In a magnetic alloy or element, PBE0 has several states of the d orbitals, and one of lower symmetry may lie below this one. In our tests in HSE06 one did in four of eight such metals, by 0.04 to 0.21 eV per atom. Opposed spins can themselves lower the symmetry and reach such a state, so the difference between the two orders may be off by as much.", "The hcp Co that was compared keeps the crystal's symmetry. In our tests in HSE06, a state of its d orbitals with lower symmetry lay up to 0.11 eV per atom below that, though still above fcc Co."]}, "notes": ["In a magnetic alloy or element, PBE0 has several states of the d orbitals, and one of lower symmetry may lie below this one. In our tests in HSE06 one did in four of eight such metals, by 0.04 to 0.21 eV per atom. Opposed spins can themselves lower the symmetry and reach such a state, so the difference between the two orders may be off by as much.", "PBE0 began from r²SCAN's result, and ran on a coarser k-mesh. Its energy is corrected to the usual mesh by the change that r²SCAN shows between the two, which in a metal leaves it uncertain by 5 to 20 meV per atom.", "The hcp Co that was compared keeps the crystal's symmetry. In our tests in HSE06, a state of its d orbitals with lower symmetry lay up to 0.11 eV per atom below that, though still above fcc Co."], "caution": "Some of these results are doubtful; see the notes after them.", "structure": {"cell": {"a": 4.843, "b": 3.816, "c": 7.061}, "sites": [["Co", "4c", 0.0342, 0.25, 0.2297], ["Co", "4c", 0.1722, 0.25, 0.5717], ["Si", "4c", 0.1936, 0.25, 0.908]], "relaxed_in": "PBE0", "starting_structure": "a measured one from the Crystallography Open Database", "before_relaxation": {"space_group": "Pnma", "cell": {"a": 4.918, "b": 3.738, "c": 7.109}, "sites": [["Co", "4c", 0.038, 0.25, 0.218], ["Co", "4c", 0.174, 0.25, 0.562], ["Si", "4c", 0.202, 0.25, 0.889]]}}, "values": {"volume_Å3_per_atom": 10.87, "density_g_per_cm3": 7.43, "formation_energy_eV_per_atom": -0.224, "band_gap_eV": 0.0, "magnetic_order": "antiferromagnetic", "net_spin_moment_μB_per_formula_unit": 0.0, "largest_atomic_spin_moment_μB": 1.63}, "measured": ["Measured at an unlisted temperature: a = 4.918 Å, b = 3.738 Å and c = 7.109 Å (Wyckoff, Crystal Structures, volume 1, 1963; COD 9009209). The relaxed volume is 0.1% smaller. In the measured cell, the relaxed fractional coordinates put every atom within 0.15 Å of its measured place."], "notes_on_the_results": {"notes": ["Relaxed Co₂Si: space group Pnma, 12 atoms in the primitive cell, 10.87 Å³ per atom, 7.43 g/cm³", "Neighbours: Co1 has 5 Si (1 at 2.40, 2 at 2.41 and 2 at 2.64 Å) and 8 Co at 2.44 to 2.76 Å. Co2 has 5 Si (3 at 2.32, 1 at 2.38 and 1 at 2.53 Å) and 8 Co at 2.51 to 2.76 Å. Si has 10 Co at 2.32 to 2.64 Å. The shortest Si–Si distance is 2.97 Å.", "Formation energy: −0.224 eV per atom, from ferromagnetic fcc Co (space group Fm-3m; PBE0 puts this form 130 meV per atom lower than hcp Co) and Si (space group Fd-3m).", "Magnetism: antiferromagnetic, with no net moment. Spins are parallel out to 2.51 Å, and opposed in half of the Co1–Co2 pairs at 2.57 Å and in half at 2.63 Å. The spins form (010) layers 1.9 Å apart, two up and two down. The moments within atomic spheres, whose radii are about 0.4 of each atom's shortest bond and so grow with it, are Co1 ±1.63, Co2 ±1.31 μB. r²SCAN searched the magnetic orders from 17 collinear starts, and its best with opposed spins was then relaxed in PBE0, as were parallel spins. In PBE0 it lies 36 meV per Co below them, give or take 30 on these k-meshes. In r²SCAN itself, the best order with opposed spins lies 16.0 meV per Co above parallel spins.", "This order shifts atoms by up to 0.03 Å, which is averaged out in the structure above.", "r²SCAN had relaxed the crystal to 10.44 Å³ per atom.", "Band gap (PBE0): none, so it is a metal."]}, "run_times": {"this_calculation": ["r²SCAN single point, 13 runs: from 7 s (12 atoms, 240 k-points, light settings) to 2.3 min (24 atoms, 360 k-points, spin-polarised) on 4 vCPUs, summing to 8.2 min.", "r²SCAN single point, 5 runs (spin-polarised): from 12 s (12 atoms, 630 k-points) to 47 s (24 atoms, 320 k-points) on 16 vCPUs, summing to 1.9 min.", "r²SCAN relaxation, 2 runs (spin-polarised): 15 s (12 atoms, 320 k-points, 7 steps) and 24 s (24 atoms, 150 k-points, 6 steps) on 16 vCPUs (AMD EPYC).", "r²SCAN relaxation (24 atoms, 160 k-points, spin-polarised, 6 steps): 5 s on one H100 GPU.", "r²SCAN relaxation (12 atoms, 320 k-points, 6 steps): 25 s on 4 vCPUs (Intel Xeon 6975P-C).", "r²SCAN single point, 3 runs (12 atoms, 240 k-points, spin-polarised, light settings): 17 to 57 s each on 16 vCPUs, summing to 2.1 min.", "r²SCAN single point, 5 runs (spin-polarised, light settings): from 48 s (12 atoms, 240 k-points) to 4.1 min (24 atoms, 120 k-points) on 4 vCPUs, summing to 9.6 min.", "r²SCAN single point (24 atoms, 144 k-points, spin-polarised, light settings): 2.1 min on one H100 GPU.", "r²SCAN relaxation (12 atoms, 320 k-points, spin-polarised, 8 steps): 34 min on 4 vCPUs (Intel Xeon 6975P-C).", "r²SCAN relaxation (12 atoms, 320 k-points, spin-polarised, 7 steps): 11 min on 16 vCPUs (AMD EPYC).", "PBE0 single point, 4 runs (12 atoms, 108 k-points, spin-polarised): 12 to 27 min each on 16 vCPUs, summing to 74 min.", "PBE0 single point (24 atoms, 54 k-points, spin-polarised): 30 min on 32 vCPUs (Intel Xeon).", "PBE0 single point (24 atoms, 54 k-points, spin-polarised): 51 s on 32 vCPUs (AMD EPYC).", "PBE0 relaxation (24 atoms, 54 k-points, spin-polarised, 7 steps): 45 min on 32 vCPUs (AMD EPYC).", "PBE0 relaxation (12 atoms, 108 k-points, spin-polarised, 14 steps): 44 min on 16 vCPUs (AMD EPYC).", "Together these used 80 vCPU-hours and 2.2 min of an H100."]}}